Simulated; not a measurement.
{"formula": "SnVO4", "space_group": "Cmmm", "property": "electronic permittivity and Born charges", "method": {"name": "HSE06 perturbation theory, with the ions held, on the structure from r²SCAN+U (U = 1 eV on V), in its magnetic order", "program": "dft", "known_error": "In our tests of HSE06 on 15 magnetic insulators, beside four in which it gave no value or didn't finish, the electronic permittivity was typically 6% from the measured one, and no crystal's mean error was much over 10%, except in two compounds of Eu, whose values were 20 and 51% too high."}, "notes": ["The indices and the reflectance, at normal incidence, hold well below the gap and above the vibrations, and the polarisability is by Clausius and Mossotti's relation. A single permittivity is a mean over directions, and the single index and the reflectance follow from the mean electronic permittivity. The principal indices are listed lowest first, and the birefringence is their spread.", "Tensors have x along a and y in the plane of a and b, and a Born tensor is that of the atom at its site's listed position, with a row for each direction of the field. An element's sites are numbered in the structure's order.", "The structure's stability wasn't tested in HSE06.", "The values leave out spin–orbit coupling.", "The remaining notes are on the crystal's structure and ground state.", "r²SCAN+U can choose the wrong magnetic order, or give one to a crystal that really has none.", "A U can give moments to a compound with one d electron that really has none, as it does the metal SrVO₃, and VO₂, whose ions really pair."], "caution": "Some of these results are doubtful; see the notes after them.", "values": {"electronic_permittivity": 5.3, "refractive_index": 2.3, "principal_refractive_indices": [2.135, 2.338, 2.426], "birefringence": 0.29, "reflectance_below_the_gap": 0.156, "electronic_polarisability_Å3_per_formula_unit": 9.23, "electronic_permittivity_tensor": [[5.47, 0, 0], [0, 4.56, 0], [0, 0, 5.88]], "born_charges_e": [{"site": "Sn", "mean": 4.93, "tensor": [[5.22, 0, 0], [0, 5.17, 0], [0, 0, 4.4]]}, {"site": "V", "mean": 5.7, "tensor": [[6.75, 0, 0], [0, 3.29, 0], [0, 0, 7.08]]}, {"site": "O1", "mean": -2.74, "tensor": [[-4.57, 0, 0], [0, -1.35, 0], [0, 0, -2.3]]}, {"site": "O2", "mean": -2.57, "tensor": [[-1.41, 0, 0], [0, -2.87, 0], [0, 0, -3.43]]}]}, "structure": {"cell": {"a": 6.476, "b": 6.521, "c": 3.107}, "sites": [["Sn", "2a", 0, 0, 0], ["V", "2c", 0.5, 0, 0.5], ["O", "4h", 0.208, 0, 0.5], ["O", "4i", 0, 0.3138, 0]], "relaxed_in": "r²SCAN+U (U = 1 eV on V)", "starting_structure": "a calculated one from the Materials Project"}, "ground_state": {"method": "r²SCAN+U", "program": "dft", "energy_above_hull_meV_per_atom": 27, "magnetic_order": "ferromagnetic"}, "notes_on_the_results": {"notes": ["Where the gap without exact exchange is narrow or closed, as it is here, HSE06's electronic permittivity can be far off."]}, "run_times": {"this_property": ["HSE06 single point (6 atoms, 128 k-points, spin-polarised): 63 s on 16 vCPUs (AMD EPYC).", "HSE06 DFPT permittivity and Born charges with their ground state (6 atoms, 128 k-points, 128-point k-mesh for the field's response in a reduced basis, 504-point k-mesh for the sum of the electric susceptibility, 4×4×4 k-mesh for the exact exchange in that response, spin-polarised): 12 min on 32 vCPUs (AMD EPYC).", "Together these used 6.8 vCPU-hours."]}}